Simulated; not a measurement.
{"formula": "Ti", "space_group": "P6_3/mmc", "property": "sound speeds, the Debye temperature, and rough estimates of the thermal conductivity", "method": {"name": "Christoffel's equation for sound, starting from the crystal as relaxed in vdW-DF3-opt2", "program": "VASP 6.6.1", "run_in": "vdW-DF3-opt2", "by_quantity": ["Debye temperature, longitudinal speed of sound, transverse speed of sound: vdW-DF3-opt2, from the elastic constants"], "in_general": "The elastic constants, from strained cells in the ground state's own method, give the speeds and the Debye temperature. Cahill's model gives the conductivity of a glass, and Slack's formula a rough one for the crystal, with no scattering calculated and the anharmonicity guessed from Poisson's ratio. In our test on 51 measured crystals, with r²SCAN's elastic constants, Slack's was typically off by a factor of 2.6, either way. The ground state's own program gives the stresses. Our own scripts fit the elastic constants to them, and apply the published formulas."}, "values": {"longitudinal_sound_speed_of_a_polycrystal_in_km/s": 6.17, "shear_sound_speed_of_a_polycrystal_in_km/s": 3.14, "Debye_mean_of_the_sound_speeds_in_km/s": 3.51, "highest_sound_speed_in_any_direction_in_km/s": 6.42, "lowest_sound_speed_in_any_direction_in_km/s": 2.95, "acoustic_impedance_of_a_polycrystal_in_MRayl": 29.1, "Debye_temperature_from_the_elastic_constants_in_K": 408, "least_lattice_thermal_conductivity_at_300_K_by_Cahill's_model_in_W/(m_K)": 0.92, "lattice_thermal_conductivity_at_300_K_by_Slack's_formula_in_W/(m_K)": null}, "structure": {"cell": {"a": 2.909, "c": 4.605}, "sites": [["Ti", "2c", "1/3", "2/3", 0.25]], "relaxed_in": "vdW-DF3-opt2", "starting_structure": "a measured one from the Crystallography Open Database"}, "notes_on_the_results": {"notes": ["Sound, from the elastic constants by VASP's vdW-DF3-opt2: in a polycrystal 6.17 km/s lengthwise and 3.14 in shear, from a bulk modulus of 118 GPa, a shear modulus of 46.4 GPa and a density of 4.71 g/cm³. Its acoustic impedance is 29.1 MRayl.", "The three waves' speeds in km/s are 6.22, 3.20 and 2.95 along a; 6.42, 2.95 and 2.95 along c. Over all directions they range from 2.95 to 6.42.", "Debye temperature: 408 K, from a mean speed of 3.51 km/s, which is over the single crystal's directions and weights the slowest waves most.", "Cahill's model gives 0.92 W/(m K) at 300 K for the conductivity that its lattice would have as a glass, which is roughly the least that it could have.", "In vdW-DF3-opt2 it is a metal, whose electrons carry and scatter heat, so Slack's estimate is left out."]}, "run_times": {"this_calculation": ["The learned potential PET-OMat, finite-difference Hessian to precondition DFT's relaxation, 4 runs (2 atoms): 1 to 8 s each on 4 vCPUs (Intel Xeon), summing to 18 s.", "VASP, vdW-DF3-opt2 relaxation in a fixed cell for the elastic constants, 4 runs (2 atoms, 14,112 k-points): from 81 s (1 step) to 13 min (4 steps) on 16 vCPUs (Intel Xeon), summing to 28 min.", "Together these used 7.5 vCPU-hours."]}}